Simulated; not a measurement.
{"formula": "PrAu3Al7", "space_group": "R-3c", "property": "Mössbauer parameters", "of": {"nucleus": "197Au"}, "method": {"name": "r²SCAN", "program": "our DFT code", "known_error": "Those of linear gold(I) were 11 to 38% too small, and those of square-planar gold(III) up to 1.9 mm/s off, most of all where the measured one is near zero."}, "notes": ["Spin–orbit coupling is left out, which can move the gradients at and beside Au. In our tests it moved some heavy elements' by next to nothing, and Bi's in Bi₂Se₃ by over half.", "The line was fitted to shifts from −1.47 to +2.45 mm/s, so one outside that range may be further off.", "The remaining notes are on the crystal's structure and ground state.", "Pr is calculated as trivalent, with its 4f electrons held in the core, so their moment and levels are left out. Its PAW file is pslibrary's, regenerated with an added f projector that was set by agreement with VASP.", "The ground state's values with spin–orbit coupling are our DFT code's without it, plus the changes that VASP finds in r²SCAN, since our DFT code can't add it with our PAW files that hold 4f electrons in the core."], "values": {"sites": {"Au": {"isomer_shift_mm_per_s": null, "quadrupole_splitting_mm_per_s": -0.76, "Vzz_1e21_V_per_m2": -6.5, "asymmetry": 0.78, "Vzz_axis": "at 23° to its shortest bond (to Al)"}}}, "structure": {"cell": {"a": 8.126, "c": 21.129}, "sites": [["Pr", "6b", 0, 0, 0], ["Au", "18e", 0.3218, 0, 0.25], ["Al", "6a", 0, 0, 0.25], ["Al", "36f", 0.0098, 0.2038, 0.1371]], "relaxed_in": "r²SCAN", "starting_structure": "a measured one from the Crystallography Open Database"}, "ground_state": {"method": "r²SCAN", "program": "our DFT code", "energy_above_hull_meV_per_atom": 19, "magnetic_order_without_4f_moments": "none"}, "notes_on_the_results": {"notes": ["The parameters are for atoms at rest. Velocities are for the γ ray of 77.3 keV. The splitting has the sign of eQVzz, for the ground level's tabulated quadrupole moment Q of +547 mb (Stone, IAEA, INDC(NDS)-0833, 2021).", "At Au the isomer shift comes out as +4.55 mm/s.", "At Au, a coarser mesh of k-points changes the quadrupole splitting by 0.05 mm/s.", "By Löwdin's projections in our DFT code, Au's d orbitals hold 9.49 electrons, and dxy + dx²−y² − (dxz + dyz)/2 − dz² is 0.00, with z along the axis of Vzz. These counts move charge from anions to cations, so they compare only between sites with like neighbours, and to about 0.03 electron. A positive imbalance makes Vzz more positive, but uneven p orbitals, which aren't counted, often outweigh it.", "The isomer shift is against a source in Pt, from the density at the nucleus by a straight line that is fitted to the measured shifts of 12 sites. It misses those by nearly a fifth of their range, so the shift isn't given as a value. Any hyperfine field from the 4f moments of Pr is left out."]}, "run_times": {"this_property": ["Our DFT code, r²SCAN single point with electric field gradients (22 atoms, 8×8×8 k-mesh): 2.2 min on 4 vCPUs (Intel Xeon).", "Our DFT code, r²SCAN single point with electric field gradients on a coarser k-mesh as a check (22 atoms, 6×6×6 k-mesh): 61 s on 4 vCPUs (Intel Xeon).", "Our DFT code, r²SCAN single point (22 atoms, 6×6×6 k-mesh): 21 s on 16 vCPUs (AMD EPYC).", "Together these used 18 vCPU-minutes."]}}